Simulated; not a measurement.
{"formula": "InSbO4", "space_group": "P2_1/c", "property": "point defect", "of": {"defect": "In on Sb's site"}, "method": {"name": "r²SCAN supercell at one k-point, searched from several starting structures in PBEsol, corrected for its size, and set against HSE06's band edges", "program": "VASP 6.6.1, with our DFT code for the band edges and the permittivity, and pydefect 0.10.1 for the correction", "known_error": "This sort of defect wasn't checked systematically, but donors' levels deeper than 0.1 eV were 0.4 eV from measured ones on average, and anion vacancies' 0.6 eV, and localised holes were up to 0.8 eV too deep; formation energies were 0.5 eV off for Schottky and Frenkel pairs, nearly all in halides, and a like calculation of neutral oxygen vacancies was 0.8 eV off."}, "notes": ["Charges from +2 to −2 were calculated, in a supercell of 72 atoms whose images lie 9.6 Å apart. There, at one mean-value k-point, away from Γ, VASP relaxed 16 defect structures with PBEsol, and then, with r²SCAN, the best at each charge that the defect held. A relaxation stops, often at its first step in the second functional, once it is predicted to gain under 4 meV more in the first or 8 meV in the second, and that gain is counted. One that runs out of steps may have up to 50 meV left. The size correction (after Kumagai and Oba) uses a static permittivity of 9.8 to 13.0 by axis.", "O₂ is taken as no richer than at 1000 K and 1 bar, and all else is at 0 K.", "This In has no valence electron left to give once the defect's charge is −2, so at 0 the further holes are on the host's atoms. Only the nearest neighbours are listed, so longer bonds may be left out. HSE06 often makes so wide a gap too narrow, by a few tenths of an eV or, in the widest, by over 2 eV, so levels may lie further from one edge or both than is given, and one just inside the true gap may be missed. The edges' error also passes into the formation energies of charged states, and of those with a shallow or localised carrier.", "The remaining notes are on the crystal's structure and ground state.", "The gap of an oxide of Zn, Cd, In or tetravalent Sn in r²SCAN is often half the real one."], "caution": "Some of these results are doubtful; see the notes after them.", "values": {"host_band_gap_eV": 2.74, "stable_charges": [0, -1, -2], "further_charges_may_be_stable": true, "transition_levels": [{"charges": "0/-1", "above_valence_band_eV": null, "below_conduction_band_eV": null}, {"charges": "-1/-2", "above_valence_band_eV": 1.65, "below_conduction_band_eV": 1.09, "kind": "hole localised at the defect"}], "formation_energy_with_fermi_level_at_valence_band_top_eV": {"0": 4.9, "-1": 4.98, "-2": 6.62}, "formation_energy_with_fermi_level_in_mid_gap_eV": 3.61, "growth_for_these_energies": {"favours_the_defect": "most", "chemical_potentials_from_elements_at_0_K_eV": {"In": -2.98, "Sb": -2.96}, "in_equilibrium_with": ["O₂ gas at 1000 K and 1 bar", "solid In₂O₃ from the Materials Project"]}, "opposite_growth": {"chemical_potentials_from_elements_at_0_K_eV": {"In": -1.92, "Sb": -0.57}, "in_equilibrium_with": ["solid SbO₂ from the Materials Project"], "adds_to_formation_energy_eV": 1.33}, "unpaired_electrons": {"0": 0, "-1": 1, "-2": 0}, "capture_of_a_carrier": {"charge_before": -1, "captures": "electron", "zero_phonon_line_eV": 1.09, "relaxation_energy_eV": 1.06, "mean_phonon_energy_meV": 46, "huang_rhys_factor": 23.1, "classical_barrier_to_nonradiative_capture_eV": 0.0, "emission_peak_if_radiative_eV": null, "emission_width_at_300_K_eV": null}}, "structure": {"cell": {"a": 5.754, "b": 4.802, "c": 5.691, "beta": 111.22}, "sites": [["In", "2a", 0, 0, 0], ["Sb", "2d", 0.5, 0, 0.5], ["O", "4e", 0.1712, 0.1714, 0.3686], ["O", "4e", 0.3631, 0.7141, 0.6737]], "relaxed_in": "r²SCAN", "starting_structure": "a calculated one from the Alexandria database"}, "ground_state": {"method": "r²SCAN", "program": "our DFT code", "energy_above_hull_meV_per_atom": 0, "magnetic_order": "none"}, "notes_on_the_results": {"notes": ["Aligned by the mean electrostatic potential, HSE06's valence-band top lies 0.88 eV below r²SCAN's, and its conduction-band bottom 0.23 eV above r²SCAN's, whose gap is 1.62 eV with the supercell's settings. These values leave out spin–orbit coupling, which hardly changes the ground state's gap. Unless it is said below, a deep level stays put while those edges move, so its depth changes by that edge's shift.", "The level (0/−1) isn't settled, since if the localised hole comes out too deep, it comes out too near the valence band. The crossing (0/−2) doesn't depend on that, and lies 0.86 eV above the valence-band top. At the level (−1/−2) the hole is localised on a single O (one with 3 In neighbours). Its energy is taken from the orbital that it empties, in the distorted cell with that orbital filled, since r²SCAN would spread it out, and moves with the valence-band top from r²SCAN to HSE06.", "At a charge of −2, it has 6 O at 2.08 to 2.17 Å, where Sb had 6 O at 1.95 to 2.02 Å. At a charge of 0, it has 6 O at 2.01 to 2.26 Å, where Sb had 6 O at 1.95 to 2.02 Å, and lies 0.3 Å off the site, and one O atom has moved 1.0 Å off its site, and two O have formed a bond of 1.54 Å. At a charge of −1 the defect has the localised hole. 86% of its orbital is on one O. The O's 3 bonds to In, of 2.04 to 2.08 Å, lengthen by 0.12 Å.", "At a charge of −1 the defect can capture an electron from the conduction-band bottom, which frees 1.09 eV. The atoms then move, by 3.0 amu^½ Å in mass-weighted distance, and give 1.06 eV to phonons, so the emission peaks at 0.03 eV. Of that relaxation, 0.36 eV is the correction for the cell's size, mostly for the ions' polarisation beyond it. The motion and its forces are only those within the cell. By the forces that set off that motion, the phonons' mean energy is 46 meV, and so the Huang–Rhys factor is 23. That makes the band 0.52 eV wide at half its height in the cold, and 0.62 eV at 300 K. The two states' parabolas cross 0.00 eV up, which is the classical barrier to capture without light. Any error in HSE06's gap passes into these energies. Stiff modes rule the phonons' mean energy, so the Huang–Rhys factor is a lower bound. By these energies so much of what the capture frees goes to phonons that it would hardly give light, so its peak and width are only for information. In our tests in GaN, this method's emission peaks were 0.15 to 0.9 eV too low.", "At a charge of +1, r²SCAN's own state would be stable. It is left out, since this method can't put a further hole's energy on the same footing as the trapped first one's, so the defect may well turn positive.", "These further numbers aren't settled. A state at a charge of +1 isn't counted, since this method can't put a further, loosely held hole on the same footing as the trapped first one. If it is counted, then by r²SCAN's own states, at +1, 0, −1 and −2, without the trapped one, (+1/−1) lies 0.66 eV above the valence-band top.", "By this method a hole also traps itself in the perfect crystal, by 0.34 eV, so no more than the rest of its depth binds it to the defect.", "These numbers aren't settled, and are only for information. Counted from the valence-band top, the runs put the level (0/−1) at 0.07 eV."]}, "run_times": {"this_property": ["Our DFT code, r²SCAN single point (12 atoms, 64 k-points): 11 s on 4 vCPUs (AMD EPYC).", "Our DFT code, HSE06 single point (12 atoms, 64 k-points): 28 s on 16 vCPUs (AMD EPYC).", "Our DFT code, r²SCAN single point with band energies (12 atoms, 126 k-points, bands at 4 k-points): 13 s on 4 vCPUs (AMD EPYC).", "Our DFT code, r²SCAN DFPT Γ-point phonons, permittivity and Born charges with their ground state (12 atoms, 96 k-points, further k-points of its own for the field's response): 83 s on 16 vCPUs (AMD EPYC).", "pydefect, finite-size charge corrections, 22 runs: 2 to 4 s each on 4 vCPUs, summing to 54 s.", "Its runs, timed or not, include those on the perfect crystal, and any on an element, but not those behind its hull of competing phases."]}}